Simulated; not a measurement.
{"material": "amorphous SiO₂/largely crystalline HfO₂ with an oxide layer of 50% Be and 50% Ho, at 10.9×10¹⁴ cations/cm²", "family": "thinner and thicker dipole layers between amorphous silica and largely crystalline hafnia", "design": {"dopant": "Ho", "codopant": "Be", "share": 50, "cations": 12}, "added_cations_1e14_per_cm2": {"Be": 5.44, "Ho": 5.44}, "method": "Learned potentials made this structure. NEP89 quenched the two films, and PET-MAD relaxed them, and then, with every mass set to 25 u, melted the middle of the stack at 5000 K, held it at 3200 K for 4.5 ps, cooled it to 1400 K in 9 ps and then to 100 K, and relaxed it. r²SCAN in our DFT code at 500 eV (PAW, Γ point, dipole correction) then relaxed it for up to 12 steps, towards 0.12 eV/Å. Atoms tagged 0 stayed where the potentials put them, and those tagged 2 moved as one body. The undoped stacks' and crystalline oxides' values were calculated beforehand in our DFT code, with the same PAW files. A threshold shift is the vacuum step of a blank, which is the same stack with a layer of HfO₂, less this stack's. The learned potential is poor for open 4f shells, so it melted Y in place of Ho, and only the DFT relaxation tells the two apart. There Ho is trivalent, with its 4f electrons held in the core, so their levels are left out of the gap. The blank's layer has as many cations as this one. What HSE06 adds to the blank is taken from a blank with eight. No cell was tested for whether bonds still join the silica to the hafnia.", "check_against_measurements": "At this dose the method failed its check. With La, Al and Y, mean shifts from the blank were 0.37 V off, where predicting no shift gives 0.29, though the three came out in the measured order. From the stack with no layer, which wasn't the check's zero, they were 0.20 V off. The measured values were interpolated or scaled from other doses, and the other elements and quantities are unchecked at this one. No measured shift was compared for Be. No measured shift was compared for Ho.", "limits": "There is no silicon channel, gate metal or fixed charge, and the layer was put at the interface by hand. The potentials have no explicit long-range electrostatics. PET-MAD's energies favour large dipoles more than r²SCAN's do, so it probably exaggerates differences between layers. The slab's free faces can set its gap. The melt's height is fixed by an assumed volume for each oxide, which the added thickness mostly repeats.", "note": "This is one small glass. Its step scatters from glass to glass by 0.6 to 1.2 V, depending on the layer, so only the mean of many is a prediction. A state's shares are as our DFT code divides it among the atoms, and another division would give other shares.", "caution": "Some of these results are doubtful; see the notes after them.", "zero_of_the_shifts": "The blank only adds HfO₂ to HfO₂, which should shift nothing, yet its vacuum step lies 0.41 ± 0.05 V from that of the stack with no layer, for an unknown cause. So the zero of these shifts is unsure by about that much, and those from the blank were mostly more negative than the measured ones. This layer's mean shift is negative from the blank and positive from the stack with no layer, so the calculation doesn't show which way it moves a threshold.", "threshold_shift_of_all_cells_V": {"mean": -0.375, "standard_error": 0.075, "cells": 128, "mean_from_the_stack_with_no_layer": 0.035}, "r2SCAN": {"vacuum_step_hafnia_less_silica_eV": -1.69, "slab_gap_eV": 4.162, "highest_filled_state_shares": {"O": 0.94, "Si": 0.0, "Hf": 0.04, "Be": 0.01, "Ho": 0.01}, "lowest_empty_state_shares": {"O": 0.45, "Si": 0.0, "Hf": 0.47, "Be": 0.0, "Ho": 0.07}, "threshold_shift_V": 0.139, "largest_force_left_eV_per_angstrom": 0.111, "dopants": {"Be": {"effective_coordination_number": 3.48, "oxygen_bond_angstrom": 1.608, "share_of_its_oxygens_on_Si": 0.58, "share_of_its_oxygens_on_Hf": 0.47}, "Ho": {"effective_coordination_number": 5.43, "oxygen_bond_angstrom": 2.273, "share_of_its_oxygens_on_Si": 0.39, "share_of_its_oxygens_on_Hf": 0.61}}, "Si_O_Si_bridges": 40, "oxygens_on_one_Si": 16, "O_O_bonds": 0}, "structure_from_the_learned_potentials": {"cell_angstrom": [10.5, 10.5, 29.0], "elements": "O Si Si O O O Si O O O O Si O Si Si O Si Si O O O Si Si O O O O O O O O O Si O O O Si Si O O O Si O O O O Si O Si O Si O O O O Si O O Si Si O O Si Si O O Si O Si O O O Hf O O Hf O O Hf O O O Hf Hf Hf O O Hf O O Hf O O Hf O O O Hf O O O O O O Hf Hf O O O O O O O O O O O Hf Hf O O O O O O Hf Hf O O Hf O O Hf Hf Hf O O O O Hf O Hf Hf Hf Be O Be O O Ho Be O O O O Ho O Ho O O O O Ho Be Ho Be O Be O O Ho", "tags": "110111100111101011111011101101111001010000000011000001100111110010010000122122112221122122111222111111122111211212221221112122122211222221111221111111111111111111111111111", "positions_angstrom": [[1.402, 2.296, 9.168], [1.497, 7.815, 9.115], [0.545, 3.571, 8.659], [0.822, 9.821, 12.845], [0.2, 4.414, 9.986], [8.668, 8.992, 13.343], [6.728, 2.971, 10.898], [4.433, 6.752, 5.072], [5.133, 9.379, 5.568], [9.354, 8.875, 10.394], [4.845, 5.487, 9.293], [9.518, 7.27, 10.334], [9.087, 0.986, 13.18], [8.955, 9.348, 6.708], [3.681, 4.164, 14.922], [5.259, 4.156, 5.128], [1.27, 5.723, 13.993], [4.722, 10.131, 11.857], [0.923, 7.286, 14.007], [6.267, 1.719, 9.961], [4.707, 10.189, 10.219], [8.358, 6.497, 7.962], [1.884, 9.662, 11.662], [5.689, 3.218, 12.115], [8.048, 5.959, 15.571], [4.256, 7.725, 7.509], [8.297, 6.585, 9.59], [9.854, 6.428, 11.686], [6.817, 6.023, 7.886], [8.146, 2.787, 11.709], [3.156, 3.478, 16.319], [6.741, 7.483, 13.8], [5.896, 0.286, 9.287], [9.848, 2.943, 7.684], [9.446, 10.3, 7.922], [1.615, 8.575, 10.517], [4.066, 5.213, 5.506], [1.678, 2.03, 10.725], [5.896, 3.523, 7.538], [5.955, 1.586, 5.612], [10.474, 4.151, 5.395], [6.244, 3.152, 5.992], [1.408, 8.662, 7.745], [2.59, 8.597, 5.505], [10.284, 9.016, 5.783], [8.441, 7.936, 7.282], [7.036, 9.031, 13.432], [9.286, 0.901, 10.361], [6.064, 0.06, 6.226], [7.864, 3.404, 5.806], [1.165, 8.214, 6.212], [2.559, 4.74, 5.058], [1.379, 4.453, 7.561], [7.267, 9.932, 9.345], [3.355, 9.309, 12.371], [1.242, 4.994, 6.01], [0.971, 6.608, 6.041], [2.598, 6.657, 9.181], [9.378, 1.704, 11.782], [8.862, 10.133, 9.472], [4.696, 1.041, 12.631], [6.965, 4.165, 9.854], [9.262, 3.897, 6.47], [3.867, 6.323, 8.299], [2.126, 0.512, 10.845], [5.434, 0.229, 7.726], [4.122, 8.143, 5.911], [0.124, 7.0, 9.183], [6.134, 4.733, 8.599], [9.126, 5.378, 7.112], [7.634, 10.082, 6.069], [3.843, 5.244, 7.105], [5.269, 9.885, 16.093], [5.532, 7.62, 22.125], [5.53, 10.344, 21.932], [0.108, 2.314, 18.681], [9.031, 7.62, 22.124], [7.283, 5.134, 23.886], [8.589, 4.758, 19.781], [6.93, 1.34, 20.205], [9.034, 10.343, 21.932], [0.281, 2.693, 23.936], [9.031, 3.841, 23.513], [7.219, 1.936, 17.503], [10.299, 9.825, 17.223], [3.78, 5.134, 23.887], [9.029, 2.369, 22.124], [3.027, 7.62, 17.603], [3.78, 7.942, 23.939], [7.281, 2.692, 23.942], [9.362, 7.734, 19.554], [9.197, 6.003, 18.404], [3.366, 3.303, 13.568], [9.033, 9.09, 23.515], [0.282, 7.942, 23.938], [0.282, 10.385, 23.889], [6.286, 8.61, 19.297], [1.801, 5.161, 19.809], [6.46, 4.72, 19.358], [0.702, 3.585, 17.228], [5.292, 2.237, 18.299], [8.585, 3.281, 18.412], [7.641, 6.662, 20.333], [0.28, 5.135, 23.887], [2.032, 3.84, 23.513], [3.538, 1.556, 17.114], [2.757, 3.563, 18.968], [1.651, 0.881, 17.994], [7.281, 10.383, 23.889], [3.016, 8.557, 19.341], [0.089, 3.995, 19.925], [9.033, 5.094, 21.929], [3.795, 1.002, 20.288], [2.032, 10.343, 21.932], [5.532, 5.094, 21.93], [5.532, 2.369, 22.126], [6.492, 8.385, 16.563], [5.532, 3.841, 23.514], [7.281, 6.505, 22.413], [0.277, 9.198, 19.308], [6.555, 10.218, 14.458], [0.351, 6.604, 20.327], [2.032, 2.368, 22.124], [9.351, 1.045, 17.695], [3.782, 2.693, 23.939], [3.781, 1.254, 22.415], [5.583, 0.041, 19.589], [7.282, 7.942, 23.941], [2.03, 5.094, 21.93], [2.032, 9.09, 23.514], [8.763, 8.654, 17.851], [3.824, 5.968, 20.275], [0.28, 6.504, 22.412], [5.532, 9.09, 23.515], [0.28, 1.254, 22.414], [2.031, 7.62, 22.122], [3.781, 10.384, 23.89], [4.291, 10.304, 17.9], [2.084, 5.828, 17.883], [1.982, 10.264, 19.782], [3.934, 8.243, 15.782], [7.28, 1.254, 22.415], [3.781, 6.505, 22.413], [5.628, 6.632, 19.525], [2.457, 3.843, 12.437], [1.445, 8.611, 16.857], [2.155, 4.191, 17.404], [3.264, 0.379, 15.564], [10.338, 9.966, 15.24], [9.052, 6.873, 13.896], [9.81, 10.142, 13.688], [0.539, 1.205, 20.321], [5.229, 4.495, 14.991], [6.128, 9.362, 12.122], [0.403, 2.318, 11.732], [1.982, 9.202, 14.763], [5.521, 1.527, 15.974], [5.957, 6.514, 15.634], [1.464, 5.03, 12.451], [4.873, 6.549, 17.743], [10.427, 5.034, 14.572], [6.802, 0.008, 17.729], [9.284, 4.45, 16.404], [4.248, 2.518, 12.298], [6.595, 2.031, 14.135], [0.324, 5.186, 11.28], [2.919, 2.933, 11.286], [7.178, 8.945, 17.824], [7.865, 2.785, 15.8], [2.683, 5.471, 14.767], [4.837, 3.401, 19.989]]}, "structure_after_r2SCAN": {"cell_angstrom": [10.5, 10.5, 29.0], "elements": "O Si Si O O O Si O O O O Si O Si Si O Si Si O O O Si Si O O O O O O O O O Si O O O Si Si O O O Si O O O O Si O Si O Si O O O O Si O O Si Si O O Si Si O O Si O Si O O O Hf O O Hf O O Hf O O O Hf Hf Hf O O Hf O O Hf O O Hf O O O Hf O O O O O O Hf Hf O O O O O O O O O O O Hf Hf O O O O O O Hf Hf O O Hf O O Hf Hf Hf O O O O Hf O Hf Hf Hf Be O Be O O Ho Be O O O O Ho O Ho O O O O Ho Be Ho Be O Be O O Ho", "tags": "110111100111101011111011101101111001010000000011000001100111110010010000122122112221122122111222111111122111211212221221112122122211222221111221111111111111111111111111111", "positions_angstrom": [[1.432, 2.292, 9.109], [1.489, 7.772, 9.084], [0.545, 3.571, 8.659], [0.939, 9.823, 12.771], [0.215, 4.38, 9.996], [8.84, 8.885, 13.106], [6.84, 2.93, 10.847], [4.433, 6.752, 5.072], [5.133, 9.379, 5.568], [9.409, 8.819, 10.349], [4.848, 5.488, 9.296], [9.558, 7.211, 10.318], [9.165, 0.917, 13.118], [8.955, 9.348, 6.708], [3.886, 4.006, 14.787], [5.259, 4.156, 5.128], [1.506, 5.633, 13.884], [4.827, 10.016, 11.792], [1.191, 7.198, 13.852], [6.39, 1.68, 9.91], [4.764, 10.163, 10.174], [8.358, 6.497, 7.962], [1.966, 9.613, 11.572], [5.819, 3.104, 12.083], [8.236, 5.742, 15.387], [4.256, 7.725, 7.509], [8.309, 6.556, 9.597], [9.966, 6.38, 11.663], [6.817, 6.023, 7.886], [8.271, 2.756, 11.652], [3.377, 3.27, 16.153], [7.004, 7.314, 13.628], [5.958, 0.258, 9.257], [9.848, 2.943, 7.684], [9.446, 10.3, 7.922], [1.624, 8.468, 10.518], [4.066, 5.213, 5.506], [1.775, 1.95, 10.63], [5.896, 3.523, 7.538], [5.955, 1.586, 5.612], [10.474, 4.151, 5.395], [6.244, 3.152, 5.992], [1.408, 8.662, 7.745], [2.59, 8.597, 5.505], [10.284, 9.016, 5.783], [8.441, 7.936, 7.282], [7.216, 8.862, 13.231], [9.352, 0.844, 10.335], [6.064, 0.06, 6.226], [7.864, 3.404, 5.806], [1.165, 8.214, 6.212], [2.559, 4.74, 5.058], [1.379, 4.453, 7.561], [7.301, 9.869, 9.332], [3.429, 9.251, 12.294], [1.242, 4.994, 6.01], [0.971, 6.608, 6.041], [2.579, 6.608, 9.152], [9.491, 1.656, 11.729], [8.895, 10.08, 9.459], [4.873, 0.911, 12.586], [6.995, 4.16, 9.837], [9.262, 3.897, 6.47], [3.867, 6.323, 8.299], [2.18, 0.414, 10.676], [5.434, 0.229, 7.726], [4.122, 8.143, 5.911], [0.122, 6.946, 9.122], [6.134, 4.733, 8.599], [9.126, 5.378, 7.112], [7.634, 10.082, 6.069], [3.843, 5.244, 7.105], [5.452, 9.678, 15.886], [5.707, 7.253, 21.889], [5.705, 9.976, 21.696], [0.303, 2.019, 18.462], [9.206, 7.253, 21.888], [7.458, 4.767, 23.65], [8.802, 4.474, 19.547], [7.162, 0.995, 20.023], [9.209, 9.976, 21.696], [0.456, 2.326, 23.7], [9.206, 3.474, 23.277], [7.419, 1.678, 17.287], [10.466, 9.552, 17.05], [3.955, 4.767, 23.651], [9.204, 2.002, 21.888], [3.213, 7.336, 17.307], [3.955, 7.575, 23.703], [7.456, 2.325, 23.706], [9.53, 7.439, 19.333], [9.395, 5.713, 18.151], [3.501, 3.175, 13.442], [9.208, 8.723, 23.279], [0.457, 7.575, 23.702], [0.457, 10.018, 23.653], [6.491, 8.318, 19.07], [1.989, 4.857, 19.571], [6.628, 4.431, 19.126], [0.895, 3.299, 17.006], [5.514, 1.952, 18.169], [8.777, 3.015, 18.187], [7.82, 6.344, 20.096], [0.455, 4.768, 23.651], [2.207, 3.473, 23.277], [3.75, 1.351, 16.972], [2.95, 3.244, 18.759], [1.836, 0.591, 17.787], [7.456, 10.016, 23.653], [3.219, 8.233, 19.062], [0.281, 3.684, 19.7], [9.208, 4.727, 21.693], [3.972, 0.665, 20.066], [2.207, 9.976, 21.696], [5.707, 4.727, 21.695], [5.707, 2.002, 21.89], [6.656, 8.159, 16.351], [5.707, 3.474, 23.278], [7.456, 6.138, 22.177], [0.477, 8.858, 19.1], [6.765, 10.037, 14.28], [0.494, 6.255, 20.094], [2.207, 2.001, 21.888], [9.527, 0.77, 17.491], [3.956, 2.326, 23.704], [3.956, 0.887, 22.179], [5.786, -0.245, 19.373], [7.457, 7.575, 23.705], [2.205, 4.727, 21.694], [2.206, 8.723, 23.278], [8.933, 8.373, 17.642], [4.018, 5.618, 20.035], [0.455, 6.137, 22.176], [5.707, 8.723, 23.279], [0.455, 0.887, 22.178], [2.206, 7.253, 21.886], [3.956, 10.017, 23.654], [4.492, 10.074, 17.69], [2.268, 5.538, 17.656], [2.183, 9.95, 19.544], [4.101, 8.074, 15.538], [7.455, 0.887, 22.179], [3.956, 6.138, 22.177], [5.804, 6.341, 19.263], [2.623, 3.741, 12.303], [1.624, 8.369, 16.629], [2.323, 3.931, 17.175], [3.466, 0.224, 15.393], [10.437, 9.705, 15.08], [9.309, 6.834, 13.866], [9.938, 10.026, 13.542], [0.72, 0.87, 20.085], [5.438, 4.3, 14.831], [6.192, 9.162, 12.001], [0.529, 2.228, 11.685], [2.161, 9.098, 14.602], [5.75, 1.324, 15.816], [6.189, 6.303, 15.391], [1.645, 4.939, 12.349], [5.069, 6.283, 17.477], [10.661, 4.98, 14.49], [7.005, -0.248, 17.532], [9.478, 4.227, 16.21], [4.4, 2.384, 12.249], [6.837, 1.821, 13.968], [0.438, 5.152, 11.26], [3.058, 2.8, 11.176], [7.351, 8.69, 17.612], [8.082, 2.578, 15.607], [2.908, 5.338, 14.674], [5.014, 3.153, 19.806]]}, "notes_on_the_results": {"known_limit": "Where our DFT code holds a lanthanide's 4f shell in the core, it uses pslibrary's PAW files with an added f projector. That projector was set by agreement with VASP, so a repeat in VASP isn't wholly independent. "}, "run_times": ["melt and quench of 2 cells with the learned potential PET-MAD, 64 runs (171 atoms): 2,297 to 5,352 s each on 4 vCPUs (AMD EPYC, Intel Xeon).", "r²SCAN relaxation in our DFT code, 128 runs (171 atoms): 134 to 730 s each on 16 vCPUs (AMD EPYC, Intel Xeon).", "HSE06 single point in our DFT code, 4 runs (171 atoms): 404 to 484 s each on 16 vCPUs (AMD EPYC)."]}